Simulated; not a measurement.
{"material": "Cu(001) on CuAlO₂(01−12) (delafossite structure)", "family": "metal films on oxides and halides", "design": {"metal": "Cu(001)", "substrate": "CuAlO2(01-12)"}, "interface": "Cu(001) on CuAlO₂(01−12) (delafossite structure)", "metal_structure": "fcc", "model": "A clean film on a clean face, at 0 K. It is strained to a common cell with at least six of its atoms to a layer, and never to a smaller one or a multiple of that, even where the two lattices match, so it usually meets the face at many different sites. The work of adhesion is the work to part them, or twice the metal's surface energy if that is less. The contact angle follows from it by the Young–Dupré equation.", "method": "r²SCAN+rVV10 with PAW at 450 eV, in the DFT code. The learned potential PET-MAD searched for the face's reconstruction and the film's placing, and DFT relaxed the lowest that it found, with the ceramic's lower half held and the film's outer layers rigid. There is no dipole correction. Each material's crystal and surface energy, and an insulator's band edges, were calculated once beforehand, and aren't among this design's timed runs.", "check_against_measurements": {"summary": "The work of adhesion was compared with published wetting, mostly read at second hand (Harding 1970, Ogino 1973, Li 1992, Gladkikh 2015, and others). Nearly all is of liquid drops, whose works were divided by 0.78, the median ratio of the liquids' measured tensions to the calculated surface energies. On 46 pairs, changes were 0.73 J/m² off, against 0.84 for predicting none, but changes of substrate alone were no better than predicting none, and Fe, Co and Ni on silica came out about 1 J/m² too low. So the least change is supported only for a change of metal. A single contact angle, fitted to all pairs, does better, at 0.60. Pairs that reacted in the laboratory were left out, though some are allowed here, such as Ti on MgO. The angle was not scored, and the height and the barrier are unchecked. Three pairs that were found later, on Y₂O₃ and BaTiO₃, were missed by 0.4 to 0.6 J/m², and leave those figures nearly as they are. Only 16 of the listed crystals were compared, so the rest are unchecked, as are films of Sb, Bi and compounds.", "properties": {"work of adhesion": {"bar": "missed, with an error in a change of 0.73 J/m² where at most 0.45 was allowed, and 73% of signs right where 80% were needed", "least_change_taken_as_resolved": "0.8 J/m²"}}, "failed": {"a work of adhesion's change between two substrates": "an error in a change of 0.68 J/m², against a bar of 0.45 and 0.60 for predicting no change"}}, "work_of_adhesion_J_per_m2": 1.32, "work_to_part_J_per_m2": 1.32, "work_to_part_before_sides_relax_J_per_m2": 2.23, "work_to_part_by_PET_MAD_J_per_m2": 0.92, "given_back_as_sides_relax_J_per_m2": {"film": 0.02, "ceramic": 0.88}, "contact_angle_degrees": 110, "metal_surface_energy_J_per_m2": 2.02, "ceramic_surface_energy_mean_of_both_faces_J_per_m2": 1.3, "first_layer_above_highest_ceramic_atom_angstrom": 1.7, "first_layer_to_nearest_ceramic_atom": {"Cu–O": {"least_angstrom": 2.05, "mean_angstrom": 2.68, "film_atoms": 11, "film_atoms_near_the_least": 5, "near_means_within_angstrom": 0.35}, "Cu–Al": {"least_angstrom": 2.85, "mean_angstrom": 3.25, "film_atoms": 11, "film_atoms_near_the_least": 6, "near_means_within_angstrom": 0.35}, "Cu–Cu": {"least_angstrom": 2.34, "mean_angstrom": 2.72, "film_atoms": 11, "film_atoms_near_the_least": 8, "near_means_within_angstrom": 0.35}}, "in_the_top_angstrom_of_a_cell_of_the_bare_face": "2 O, 1 Cu and 1 Al", "area_angstrom2": 66.6, "film_principal_strains": [0.0154, -0.0594], "angle_as_laid_between_film_shortest_in_plane_bond_and_face_shortest_repeat_degrees": 24.7, "k_mesh": [5, 2, 1], "electron_barrier_with_HSE06_edges_eV": 1.73, "ceramic_HSE06_gap_on_its_mesh_eV": 3.52, "barrier_range_over_the_middle_atoms_eV": 0.35, "barrier_definition": "The bulk's HSE06 conduction edge, lined up on the electrostatic potential at the slab's middle atoms, less the slab's r²SCAN+rVV10 Fermi level. The range is the span of those atoms' line-ups. That span is between single sites of a thin, relaxed slab, and isn't the mean's error. In 173 test designs the innermost atoms alone moved the mean by at most about 0.25 eV.", "bulk_HSE06_and_r2SCAN_edges_seconds_on_16_CPUs": 15, "crystals": ["CuAlO₂ is indexed in R-3m, with a = 2.836 Å, c = 16.919 Å, as DFT relaxed it. It started from the Materials Project's entry mp-3748, which PET-MAD relaxed first."], "structure_relaxed_by_PET_MAD": {"cell_angstrom": [[-5.671, 0.0, 0.0], [-2.836, -11.745, 0.0], [0.0, 0.0, 26.676]], "elements": ["O", "O", "O", "O", "Al", "Al", "Al", "Al", "Cu", "Cu", "Cu", "Cu", "O", "O", "O", "O", "O", "O", "O", "O", "Al", "Al", "Al", "Al", "Cu", "Cu", "Cu", "Cu", "O", "O", "O", "O", "O", "O", "O", "O", "Cu", "Cu", "Cu", "Cu", "Al", "Al", "Al", "Al", "O", "O", "O", "O", "O", "O", "O", "O", "Al", "Al", "Al", "Al", "Cu", "Cu", "Cu", "Cu", "O", "O", "O", "O", "Cu", "Cu", "Cu", "Cu", "Cu", "Cu", "Cu", "Cu", "Cu", "Cu", "Cu", "Cu", "Cu", "Cu", "Cu", "Cu", "Cu", "Cu", "Cu", "Cu", "Cu", "Cu", "Cu", "Cu", "Cu", "Cu", "Cu", "Cu", "Cu", "Cu", "Cu", "Cu", "Cu", "Cu", "Cu", "Cu", "Cu", "Cu", "Cu", "Cu", "Cu", "Cu", "Cu", "Cu"], "positions_angstrom": [[-5.672, -2.733, 5.5], [-2.836, -2.733, 5.5], [-5.672, -8.606, 5.5], [-2.836, -8.606, 5.5], [-4.254, -1.77, 6.074], [-1.418, -1.77, 6.074], [-4.254, -7.642, 6.074], [-7.089, -7.642, 6.074], [-5.671, -4.512, 6.016], [-2.836, -4.512, 6.016], [-5.671, -10.385, 6.016], [-2.836, -10.385, 6.016], [-5.671, -0.469, 6.424], [-2.836, -0.469, 6.424], [-5.671, -6.341, 6.424], [-2.836, -6.341, 6.424], [-4.254, -2.028, 7.895], [-1.418, -2.028, 7.895], [-4.254, -7.901, 7.895], [-7.089, -7.901, 7.895], [-5.671, -0.855, 8.34], [-2.836, -0.855, 8.34], [-5.671, -6.727, 8.34], [-2.836, -6.727, 8.34], [-4.253, -3.819, 8.383], [-1.418, -3.819, 8.383], [-4.253, -9.691, 8.383], [-7.089, -9.691, 8.383], [-4.253, -5.601, 8.871], [-1.418, -5.601, 8.871], [-4.253, -11.474, 8.871], [-7.089, -11.474, 8.871], [-5.673, -1.331, 10.222], [-2.834, -1.33, 10.222], [-5.674, -7.195, 10.227], [-2.831, -7.196, 10.225], [-5.671, -3.12, 10.687], [-2.828, -3.118, 10.686], [-5.655, -8.985, 10.676], [-2.847, -8.988, 10.665], [-4.253, -0.201, 10.725], [-1.419, -0.202, 10.727], [-4.253, -6.075, 10.735], [-7.087, -6.074, 10.75], [-5.66, -4.888, 11.246], [-2.842, -4.888, 11.24], [-5.659, -10.755, 11.21], [-2.847, -10.757, 11.202], [-4.254, -0.57, 12.58], [-1.418, -0.592, 12.641], [-4.246, -6.506, 12.611], [-7.088, -6.46, 12.652], [-5.669, -5.264, 13.073], [-2.845, -5.258, 13.062], [-5.684, -11.103, 13.036], [-2.823, -11.107, 13.022], [-4.172, -1.922, 13.978], [-1.406, -2.322, 13.414], [-4.221, -8.224, 13.39], [-6.92, -8.066, 13.81], [-4.264, -4.359, 13.817], [-1.426, -4.199, 13.644], [-4.25, -10.102, 13.658], [-7.099, -10.068, 13.619], [-9.834, -10.81, 15.666], [-7.418, -9.735, 15.661], [-10.807, -8.606, 15.744], [-11.031, -13.976, 15.773], [-8.763, -12.952, 15.678], [-12.142, -11.937, 15.75], [-12.447, -17.261, 15.673], [-10.053, -16.152, 15.683], [-13.366, -15.07, 15.754], [-11.354, -19.344, 15.698], [-14.75, -18.32, 15.738], [-11.473, -10.281, 17.523], [-9.147, -9.216, 17.52], [-6.853, -8.164, 17.556], [-12.766, -13.491, 17.576], [-10.402, -12.383, 17.537], [-8.123, -11.33, 17.513], [-14.068, -16.691, 17.533], [-11.717, -15.628, 17.541], [-9.405, -14.556, 17.545], [-13.008, -18.806, 17.546], [-10.714, -17.745, 17.524], [-9.793, -10.813, 19.396], [-7.473, -9.745, 19.396], [-10.824, -8.678, 19.396], [-11.082, -14.016, 19.396], [-8.762, -12.948, 19.396], [-12.113, -11.881, 19.396], [-12.371, -17.219, 19.396], [-10.051, -16.151, 19.396], [-13.402, -15.084, 19.396], [-11.34, -19.354, 19.396], [-14.691, -18.287, 19.396], [-11.469, -10.279, 21.176], [-9.149, -9.211, 21.176], [-6.829, -8.144, 21.176], [-12.758, -13.482, 21.176], [-10.438, -12.414, 21.176], [-8.118, -11.347, 21.176], [-14.047, -16.685, 21.176], [-11.727, -15.618, 21.176], [-9.407, -14.55, 21.176], [-13.016, -18.821, 21.176], [-10.696, -17.753, 21.176]]}, "structure_relaxed_by_DFT": {"cell_angstrom": [[-5.671, 0.0, 0.0], [-2.836, -11.745, 0.0], [0.0, 0.0, 26.676]], "elements": ["O", "O", "O", "O", "Al", "Al", "Al", "Al", "Cu", "Cu", "Cu", "Cu", "O", "O", "O", "O", "O", "O", "O", "O", "Al", "Al", "Al", "Al", "Cu", "Cu", "Cu", "Cu", "O", "O", "O", "O", "O", "O", "O", "O", "Cu", "Cu", "Cu", "Cu", "Al", "Al", "Al", "Al", "O", "O", "O", "O", "O", "O", "O", "O", "Al", "Al", "Al", "Al", "Cu", "Cu", "Cu", "Cu", "O", "O", "O", "O", "Cu", "Cu", "Cu", "Cu", "Cu", "Cu", "Cu", "Cu", "Cu", "Cu", "Cu", "Cu", "Cu", "Cu", "Cu", "Cu", "Cu", "Cu", "Cu", "Cu", "Cu", "Cu", "Cu", "Cu", "Cu", "Cu", "Cu", "Cu", "Cu", "Cu", "Cu", "Cu", "Cu", "Cu", "Cu", "Cu", "Cu", "Cu", "Cu", "Cu", "Cu", "Cu", "Cu", "Cu"], "positions_angstrom": [[-5.672, -2.733, 5.5], [-2.836, -2.733, 5.5], [-5.672, -8.606, 5.5], [-2.836, -8.606, 5.5], [-4.254, -1.77, 6.074], [-1.418, -1.77, 6.074], [-4.254, -7.642, 6.074], [-7.089, -7.642, 6.074], [-5.671, -4.512, 6.016], [-2.836, -4.512, 6.016], [-5.671, -10.385, 6.016], [-2.836, -10.385, 6.016], [-5.671, -0.469, 6.424], [-2.836, -0.469, 6.424], [-5.671, -6.341, 6.424], [-2.836, -6.341, 6.424], [-4.254, -2.028, 7.895], [-1.418, -2.028, 7.895], [-4.254, -7.901, 7.895], [-7.089, -7.901, 7.895], [-5.671, -0.855, 8.34], [-2.836, -0.855, 8.34], [-5.671, -6.727, 8.34], [-2.836, -6.727, 8.34], [-4.253, -3.819, 8.383], [-1.418, -3.819, 8.383], [-4.253, -9.691, 8.383], [-7.089, -9.691, 8.383], [-4.253, -5.601, 8.871], [-1.418, -5.601, 8.871], [-4.253, -11.474, 8.871], [-7.089, -11.474, 8.871], [-5.671, -1.34, 10.209], [-2.833, -1.338, 10.209], [-5.672, -7.202, 10.208], [-2.83, -7.202, 10.207], [-5.678, -3.13, 10.673], [-2.823, -3.128, 10.67], [-5.65, -8.992, 10.655], [-2.852, -8.993, 10.648], [-4.25, -0.205, 10.715], [-1.416, -0.211, 10.725], [-4.251, -6.081, 10.727], [-7.086, -6.082, 10.744], [-5.658, -4.894, 11.232], [-2.841, -4.892, 11.227], [-5.657, -10.759, 11.187], [-2.843, -10.761, 11.178], [-4.25, -0.57, 12.556], [-1.411, -0.603, 12.609], [-4.242, -6.529, 12.571], [-7.086, -6.487, 12.616], [-5.671, -5.302, 13.052], [-2.837, -5.289, 13.044], [-5.68, -11.105, 13.009], [-2.82, -11.11, 12.996], [-4.196, -1.868, 13.972], [-1.383, -2.34, 13.415], [-4.208, -8.253, 13.334], [-6.902, -8.064, 13.834], [-4.264, -4.429, 13.824], [-1.421, -4.235, 13.613], [-4.246, -10.122, 13.622], [-7.096, -10.068, 13.57], [-9.857, -10.819, 15.646], [-7.425, -9.736, 15.619], [-10.818, -8.598, 15.689], [-11.044, -13.963, 15.716], [-8.779, -12.957, 15.643], [-12.163, -11.923, 15.719], [-12.47, -17.275, 15.654], [-10.071, -16.138, 15.65], [-13.36, -15.072, 15.686], [-11.371, -19.352, 15.655], [-14.775, -18.308, 15.714], [-11.481, -10.273, 17.481], [-9.163, -9.209, 17.47], [-6.869, -8.16, 17.507], [-12.786, -13.493, 17.519], [-10.424, -12.39, 17.499], [-8.134, -11.324, 17.474], [-14.077, -16.678, 17.488], [-11.731, -15.62, 17.491], [-9.419, -14.553, 17.494], [-13.03, -18.808, 17.504], [-10.731, -17.741, 17.484], [-9.81, -10.808, 19.339], [-7.49, -9.741, 19.339], [-10.841, -8.673, 19.339], [-11.099, -14.011, 19.339], [-8.779, -12.944, 19.339], [-12.13, -11.876, 19.339], [-12.388, -17.214, 19.339], [-10.068, -16.147, 19.339], [-13.419, -15.079, 19.339], [-11.356, -19.35, 19.339], [-14.708, -18.282, 19.339], [-11.485, -10.274, 21.12], [-9.165, -9.207, 21.12], [-6.845, -8.139, 21.12], [-12.774, -13.478, 21.12], [-10.454, -12.41, 21.12], [-8.134, -11.342, 21.12], [-14.063, -16.681, 21.12], [-11.743, -15.613, 21.12], [-9.423, -14.545, 21.12], [-13.032, -18.816, 21.12], [-10.712, -17.748, 21.12]]}, "notes_on_the_results": {"warnings": ["The ceramic's top, from which the height is taken, is at its highest Cu, and 0.40 Å above the bare face's. Of the atoms in its outer 1 Å, 4 of 4 Cu have risen by 0.28 to 0.92 Å and 1 of 8 O has risen by 0.25 Å. The rest have kept their heights within 0.1 Å."]}, "run_times": ["search of a film's placings with PET-MAD (108 atoms): 75 s on 16 vCPUs (AMD EPYC).", "r²SCAN+rVV10 relaxation of a slab, 5 runs (44 to 108 atoms): 45 to 341 s each on 16 vCPUs (AMD EPYC, Intel Xeon).", "r²SCAN+rVV10 levels of a slab (108 atoms): 67 s on 16 vCPUs (AMD EPYC)."]}